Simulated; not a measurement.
{"formula": "Li5Cr2V3O10", "space_group": "P-1", "property": "magnetic ground state among collinear orders", "method": {"name": "r²SCAN+U (U = 1 eV on Cr and 1 eV on V)", "program": "dft", "known_error": "On oxides and halides with a U in our tests, it told rightly whether a magnet has a net moment or is an antiferromagnet in 158 of 184, missed measured ordered moments by 0.3 μB on average, and gave an order to 10 of 11 that really have none. Its competing phases and elements may have used any of our builds. Put on one zero, their energies agreed within 0.13 meV per atom in nine of ten, but about one magnetic run in fifty ended in another state."}, "notes": ["The moments are spins alone, and a site's is that within a sphere whose radius is about 0.4 of its atom's shortest bond.", "A label such as V1 counts that element's sites, in the structure's order.", "In our tests on oxides, the gap in r²SCAN with a U missed measured ones by 0.5 eV on average, and was about as often too wide as too narrow."], "caution": "Some of these results are doubtful; see the notes after them.", "values": {"magnetic_order": "antiferromagnetic", "kind_of_order_is_decided_in_this_method": true, "net_moment_μB_per_formula_unit": 0.0, "site_moments_μB": {"Cr": [2.34, -2.34], "V1": [1.52, -1.52], "V2": [1.43, -1.43]}, "list_of_orders": [{"order": "spins opposed in all of the Cr–Cr pairs at 2.82 Å, none of the Cr–V2 pairs at 2.92 Å, none of the V1–V2 pairs at 2.95 Å, all of the Cr–V2 pairs at 2.95 Å, none of the V1–V2 pairs at 2.97 Å, all at 4.13 Å and all of the Cr–V1 pairs at 4.14 Å", "energy_meV_per_magnetic_atom": -47}, {"order": "the ground state's order (spins opposed in all of the Cr–Cr pairs at 2.82 Å, all of the Cr–V2 pairs at 2.92 Å, all of the V1–V2 pairs at 2.95 Å, all of the Cr–V2 pairs at 2.95 Å, none of the V1–V2 pairs at 2.97 Å, none at 4.13 Å and none of the Cr–V1 pairs at 4.14 Å)", "energy_meV_per_magnetic_atom": -46}, {"order": "spins opposed in all of the Cr–Cr pairs at 2.82 Å, all of the Cr–V2 pairs at 2.92 Å, half of the V1–V2 pairs at 2.95 Å, all of the Cr–V2 pairs at 2.95 Å, half of the V1–V2 pairs at 2.97 Å, half at 4.13 Å and half of the Cr–V1 pairs at 4.14 Å", "energy_meV_per_magnetic_atom": -42}, {"order": "Cr opposed to V (spins opposed in none of the Cr–Cr pairs at 2.82 Å, all of the Cr–V2 pairs at 2.92 Å, none of the V1–V2 pairs at 2.95 Å, all of the Cr–V2 pairs at 2.95 Å, none of the V1–V2 pairs at 2.97 Å, none at 4.13 Å and all of the Cr–V1 pairs at 4.14 Å)", "energy_meV_per_magnetic_atom": -25}, {"order": "parallel spins", "energy_meV_per_magnetic_atom": 0}]}, "structure": {"cell": {"a": 5.064, "b": 5.053, "c": 7.731, "alpha": 71.2, "beta": 71.16, "gamma": 80.18}, "sites": [["Li", "1a", 0, 0, 0], ["Li", "2i", 0.4847, 0.8804, 0.7293], ["Li", "2i", 0.4997, 0.2848, 0.9178], ["Cr", "2i", 0.0059, 0.4029, 0.19], ["V", "1h", 0.5, 0.5, 0.5], ["V", "2i", 0.0038, 0.8107, 0.39], ["O", "2i", 0.2314, 0.0507, 0.1635], ["O", "2i", 0.2307, 0.636, 0.9537], ["O", "2i", 0.2383, 0.8287, 0.556], ["O", "2i", 0.2359, 0.4442, 0.357], ["O", "2i", 0.2477, 0.2639, 0.7337]], "relaxed_in": "r²SCAN+U (U = 1 eV on Cr and 1 eV on V)", "starting_structure": "a calculated one from the Materials Project"}, "ground_state": {"method": "r²SCAN+U", "program": "dft", "energy_above_hull_meV_per_atom": 33}, "notes_on_the_results": {"notes": ["By their coarse meshes of k-points, the list's energies can be several meV off.", "Spins are opposed in all of the Cr–Cr pairs at 2.80 Å and in all of the Cr–V2 pairs at 2.89 Å. The pairs that O bridges at over 140° are V–O–V at 4.10 Å (175°), all parallel; and Cr–O–V at 4.16 Å (174°), all parallel.", "This is the lowest state found from 39 collinear starts. The list's distances and energies, per Cr or V atom, are from rougher runs with fewer k-points, on the structure relaxed from parallel spins. With the two compared states relaxed and with the full k-points, this state lies 59 meV per Cr or V atom below parallel spins. The order that is lowest in the list has no final run to set against this one, so the pattern of the opposed spins is in doubt. The list leaves out further states, from −41 up.", "The electrons with a U may settle in several states, and this is the lowest that a search found in this cell."]}}